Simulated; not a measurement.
{"formula": "V2CAs", "space_group": "P6_3/mmc", "property": "optical response and colour of a metal", "method": {"name": "r²SCAN", "program": "dft", "known_error": "In our tests on 21 metals, its reflectance near 633 nm missed the measured one by 4 percentage points in the median, but by 19 to 28 in copper, TiN and AuAl₂, and in an earlier test by 38 in VN."}, "notes": ["The spectrum is that of independent particles, without local fields or spin–orbit coupling. The free electrons' damping isn't calculated, but taken as 0.1 eV. The transitions between bands are smeared by 0.1 eV, and their lifetimes, which would smooth peaks and dips, are left out.", "A reflectance is a flat surface's at normal incidence, and the colour is that of its mirror reflection in daylight. They and ε are means over polarisations. The film is free-standing and has that mean ε, and the sunlight is AM1.5G. The sphere is far smaller than the wavelength, and a value for a range is a mean over photon energy. The dip is the lowest clear local minimum from 390 to 750 nm, and its place is only rough.", "The lowest plasmon is taken as the first energy at which ε₁ rises through zero with an ε₂ under 2, or under 5 if that zero is sharp. The strongest peak of energy loss can lie far higher. Over 8 eV ε₁ often grazes zero, so the plasmon can be many eV wide, and another zero could have counted. Its energy hasn't been tested against measurement."], "structure": {"cell": {"a": 3.11, "c": 11.244}, "sites": [["V", "4f", "1/3", "2/3", 0.5915], ["C", "2a", 0, 0, 0], ["As", "2c", "1/3", "2/3", 0.25]], "relaxed_in": "r²SCAN", "starting_structure": "a calculated one from the Materials Project"}, "values": {"unscreened_plasma_energy_of_free_electrons_eV": 4.08, "least_unscreened_plasma_energy_over_polarisations_eV": 3.71, "polarisation_of_plasmon_and_onset": "along c", "interband_onset_eV": null, "reflectance_percent": {"450 nm": 39, "550 nm": 55, "633 nm": 56, "650 nm": 56}, "permittivity_at_633_nm": {"ε1": -2.2, "ε2": 20}, "dip_in_reflectance": {"wavelength_nm": 460, "reflectance_percent": 38}, "interband_ε2": {"0.5 eV": 44, "0.75 eV": 46, "1 eV": 54, "1.25 eV": 38, "1.5 eV": 31, "2 eV": 20, "3 eV": 9.8, "5 eV": 15}, "plasmonic_quality_−ε1/ε2_at_633_nm": 0.11, "colour_CIELAB": {"L*": 78, "a*": -1, "b*": 15, "C*": 15}, "sunlight_absorbed_by_an_opaque_piece_percent": 43, "daylight_through_a_10_nm_film_percent": 28, "absorption_of_a_small_sphere_in_water_um2_per_um3": {"400 to 700 nm": 15, "700 to 1350 nm": 4.5}, "mean_interband_ε2_from_800_to_2500_nm": 44}, "ground_state": {"method": "r²SCAN", "program": "dft", "energy_above_hull_meV_per_atom": 12, "magnetic_order": "none"}, "notes_on_the_results": {"notes": ["The free electrons' plasma energy is 4.08 eV (3.7 across c and 4.7 along c). The plasmon is given for light polarised along c, where the crystal conducts best. That polarisation's ε₁ first rises through zero at 0.54 eV, but with an ε₂ of 53 that is too damped to count as a plasmon. The lowest zero that is sharp, or has little loss, is the plasmon at 21.73 eV.", "Up to 8 eV, the mean ε₂ of the transitions between bands has local peaks of 54 at 1.0 eV, 18 at 3.6 eV and 10 at 6.8 eV. For light polarised along c, the ε₂ of the transitions between bands is already over 1 at 0.3 eV, the lowest energy that is looked at, so no onset is given. A clear window, in which it stays under 1 just above the plasmon, is looked for only where the plasmon lies under 5 eV.", "At 633 nm, by axis, ε is 3.5 + 18i across c and −13 + 24i along c. Depending on the polarisation, it reflects 50% across c and 69% along c, a contrast of 19 points.", "Between 0.5 and 5 eV, a small sphere of it in water absorbs with its most prominent peak at 2.52 eV, where its cross-section for each volume is 20 μm² per μm³ and ε is −5.5 + 11i for the polarisation that absorbs most. By 5 eV that cross-section has risen further, to 35. The sphere's plasmon needs ε₁ near −3.5 and a small ε₂.", "From 4.43 eV to 5.24 eV, ε₁ is negative for one polarisation and positive for another, and that is the widest of several such stretches. But to count as hyperbolic it has to be larger in size than ε₂ in both, and no such range is 0.05 eV wide. Within that stretch it comes nearest at 5.03 eV, where ε is −1.6 + 14i across c and 1.9 + 16i along c."]}, "run_times": {"this_property": ["r²SCAN single point with independent-particle optics (8 atoms, 784 k-points, 51 empty bands): 2.7 min on 4 vCPUs (AMD EPYC)."]}}